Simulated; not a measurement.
{"formula": "In3AsTe3", "space_group": "Cm", "property": "piezoelectric response", "method": {"name": "r²SCAN+rVV10, from the Berry phases and stresses of strained cells, the Born charges and the vibrations at Γ, at 0 K, with the response to a field in r²SCAN", "program": "dft", "known_error": "In our tests of r²SCAN on three crystals like wurtzite, d₃₃ was 2 to 20% from the measured one, and a soft crystal's coefficients, or those whose electrons' and atoms' parts largely cancel, can be much further off."}, "notes": ["The coefficients are the independent ones of one domain, in Voigt's notation, with x along a and y in the plane of a and b. e is for a held strain, and d for a free crystal.", "The values leave out spin–orbit coupling.", "The remaining notes are on the crystal's structure and ground state.", "The ground state's two gaps alone don't show whether spin–orbit coupling has inverted the bands."], "caution": "Some of these results are doubtful; see the notes after them.", "values": {"largest_longitudinal_e_C_per_m2": null, "largest_longitudinal_d_pC_per_N": null, "largest_shear_d_pC_per_N": null, "size_of_hydrostatic_d_pC_per_N": null, "largest_longitudinal_g_mV_m_per_N": null, "largest_thickness_coupling_k2_percent": null, "largest_shear_thickness_coupling_k2_percent": null, "largest_clamped_film_e31f_C_per_m2": null, "largest_harvesting_figure_GPa": null, "e_C_per_m2": null, "d_pC_per_N": null}, "structure": {"cell": {"a": 14.467, "b": 4.343, "c": 7.574, "beta": 99.51}, "sites": [["In", "2a", 0, 0, 0], ["In", "2a", 0.2426, 0, 0.774], ["In", "2a", 0.4942, 0, 0.5207], ["As", "2a", 0.4293, 0, 0.8245], ["Te", "2a", 0.1902, 0, 0.1027], ["Te", "2a", 0.6894, 0, 0.5347], ["Te", "2a", 0.9116, 0, 0.3126]], "relaxed_in": "r²SCAN+rVV10", "starting_structure": "a calculated one, made by putting other elements into a structure from the Materials Project or the Crystallography Open Database and relaxing it with the learned potential PET-OMat"}, "ground_state": {"method": "r²SCAN+rVV10", "program": "dft", "energy_above_hull_meV_per_atom": 9, "magnetic_order": "none"}, "notes_on_the_results": {"notes": ["The numbers that follow are only as calculated, and are too unsure to count as results. In r²SCAN+rVV10 the least direct gap is only 0.11 eV, which is too small for us to rely on the response to a field.", "Piezoelectric stress coefficients, with x along a and y in the plane of a and b: e₁₁ = 0.23, e₁₂ = 0.06, e₁₃ = −0.05, e₁₅ = 0.14, e₂₄ = −0.05, e₂₆ = −0.01, e₃₁ = 0.16, e₃₂ = 0.01, e₃₃ = 0.15 and e₃₅ = −0.06 C/m².", "Elastic constants, with the atoms free and no field: C₁₁ = 68.3, C₁₂ = 13.1, C₁₃ = 19.8, C₂₂ = 67.3, C₂₃ = 22.4, C₃₃ = 56.8, C₄₄ = 21.4, C₅₅ = 17.6, C₆₆ = 11.3, C₁₅ = −1.1, C₂₅ = 4.2, C₃₅ = −8.3 and C₄₆ = 4.6 GPa.", "The longitudinal e is largest in size along (x, y, z) = (0.94, 0.00, 0.35), at +0.31 C/m². Of that, −0.49 comes from the electrons with the atoms held, and +0.80 from the atoms' shifts.", "A plate's most nearly longitudinal thickness vibration has a coupling k² of up to 1.2%, with the plate's normal along (x, y, z) = (0.89, 0.00, 0.45). Along it, the static permittivity with the cell held is 13.4, and the stiffness against stretching is 59 GPa. A shear thickness vibration's k² is up to 1.5%, with the normal along (x, y, z) = (−0.96, 0.00, 0.29). Its motion is along (x, y, z) = (0.27, 0.00, 0.96), with an e of 0.20 C/m² in size and a stiffness at zero field of 22.0 GPa. The static permittivity along that normal is 13.2.", "In a film that its substrate holds in the plane, the transverse coefficient e₃₁,f, which is the charge on its faces for a stretch in the plane, is up to 0.16 C/m² in size, with the film's normal along (x, y, z) = (0.24, 0.00, 0.97). With that normal, e₃₁,f is +0.16 C/m² for a stretch along (x, y, z) = (0.97, 0.00, −0.24), against −0.03 for one across that. Of the +0.16, −0.52 comes from the electrons with the atoms held, and +0.68 from the atoms' shifts. The harvesting figure e₃₁,f²/ε is up to 0.2 GPa, with the normal along (x, y, z) = (0.24, 0.00, 0.97), where the film's relative permittivity is 13.4.", "In size, the largest longitudinal d is 5.7 pC/N, along (x, y, z) = (0.93, 0.00, 0.38). The largest voltage coefficient g of a plate with electrodes on its faces, which is d over the free crystal's permittivity, both along its normal, is 47.1 mV m/N, along (x, y, z) = (0.93, 0.00, 0.37). The largest shear coefficient of any cut is 9.3 pC/N in size, with the field along (x, y, z) = (−0.97, 0.00, 0.25), and the shear in a plane that contains the field. The hydrostatic coefficient, which is the polarisation that an equal pressure on all sides gives, is 4.1 pC/N in size.", "The remaining notes are on the crystal's structure and ground state.", "In r²SCAN+rVV10, a gap as narrow as this crystal's is often half the real one, or less."]}, "run_times": {"this_property": ["r²SCAN+rVV10 finite-difference Γ-point phonons with their ground state (7 atoms, 160 k-points): 2.4 min on 16 vCPUs (AMD EPYC).", "r²SCAN DFPT permittivity and Born charges with their ground state (7 atoms, 160 k-points, 1,280-point k-mesh for the density and further k-points of its own for the field's response): 3.8 min on 16 vCPUs (AMD EPYC).", "r²SCAN+rVV10 single point with Berry-phase polarisation, 9 runs (7 atoms, 726 k-points): 68 s to 2.3 min each on 16 vCPUs (AMD EPYC), summing to 14 min.", "Together these used 5.4 vCPU-hours."]}}